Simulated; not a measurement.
{"formula": "Nd2Mn3Sb4S12", "space_group": "P-1", "property": "effective masses", "method": {"name": "r²SCAN without spin–orbit coupling or phonons, as the bare bands' conductivity masses, averaged over each edge's carriers at 300 K", "program": "Our DFT code and BoltzTraP2 26.3.1", "known_error": "We have no test on magnets, whose masses depend strongly on the functional."}, "notes": ["A carrier's mass is the harmonic mean over directions.", "The distance to the next band is the least at one k-point, among the states within 0.1 eV of the edge.", "Spin–orbit coupling on its heavy atoms can change the masses markedly.", "Real 4f levels, which are left out, can lie within the gap, and then take the place of a band edge.", "The moments are held in their order, which a real crystal may have lost at 300 K. Another order, even of nearly the same energy, can halve or double a heavy mass.", "The remaining notes are on the crystal's structure and ground state.", "Nd is calculated as trivalent, with its 4f electrons held in the core, so their moment and levels are left out. Its PAW file is pslibrary's, regenerated with an added f projector that was set by agreement with VASP.", "The ground state's values with spin–orbit coupling are our DFT code's without it, plus the changes that VASP finds in r²SCAN, since our DFT code can't add it with our PAW files that hold 4f electrons in the core.", "r²SCAN can choose the wrong magnetic order, or give one to a crystal that really has none."], "caution": "The crystal's structure or ground state is in some doubt; see the notes after the results.", "structure": {"cell": {"a": 3.906, "b": 10.227, "c": 12.167, "alpha": 93.58, "beta": 98.3, "gamma": 100.84}, "sites": [["Nd", "2i", 0.1168, 0.3446, 0.8614], ["Mn", "1a", 0, 0, 0], ["Mn", "2i", 0.2267, 0.9947, 0.3827], ["Sb", "2i", 0.273, 0.7365, 0.82], ["Sb", "2i", 0.4855, 0.6652, 0.4488], ["S", "2i", 0.0912, 0.4717, 0.6505], ["S", "2i", 0.1369, 0.0849, 0.1966], ["S", "2i", 0.1856, 0.8626, 0.5441], ["S", "2i", 0.265, 0.4405, 0.103], ["S", "2i", 0.4148, 0.821, 0.0231], ["S", "2i", 0.4834, 0.1956, 0.7101]], "relaxed_in": "r²SCAN", "starting_structure": "a measured one from the Crystallography Open Database"}, "values": {"electron_mass_mₑ": 0.63, "electron_masses_by_direction_mₑ": {"at 9° from a": 0.45, "at 20° from [01−1]": 0.69, "at 11° from [111]": 0.91}, "electron_density_of_states_mass_mₑ": 0.89, "effective_density_of_conduction_states_at_300_K_per_cm3": 2.1e+19, "distance_to_the_next_conduction_band_of_its_spin_eV": 0.01, "hole_mass_mₑ": 2.5, "hole_masses_by_direction_mₑ": {"at 9° from [1−10]": 1.4, "at 3° from c": 2.8, "at 28° from the normal to the bc plane": 12}, "hole_density_of_states_mass_mₑ": 3.2, "effective_density_of_valence_states_at_300_K_per_cm3": 1.4e+20, "distance_to_the_next_valence_band_of_its_spin_eV": 0.09}, "ground_state": {"method": "r²SCAN", "program": "our DFT code", "energy_above_hull_meV_per_atom": 10, "magnetic_order_without_4f_moments": "antiferromagnetic"}, "notes_on_the_results": {"notes": ["The magnetic cell is twice as large as the crystal's primitive cell. That folds the bands, so the next band can be the same one, brought from another wavevector.", "The remaining notes are on the crystal's structure and ground state.", "The crystal's relaxation began in space group C2/m with 21 atoms in the primitive cell, and didn't keep that symmetry.", "Without a U, the gap in r²SCAN of a compound with moments on an open d shell can be several times too narrow."]}, "run_times": {"this_property": ["Our DFT code, r²SCAN single point with band energies, 9 runs (42 atoms, 48 k-points, spin-polarised): from 38 s (bands at 2 k-points) to 6.0 min (bands at 160 k-points) on 16 vCPUs (AMD EPYC), summing to 33 min.", "BoltzTraP2, band interpolation and Boltzmann transport (42 atoms, 16 bands, 567 irreducible k-points): 25 s on 4 vCPUs (Intel Xeon).", "Together these used 8.8 vCPU-hours."]}}